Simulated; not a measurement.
{"step": "Ti(C2H5)Br3* → TiBr3* + C2H5*", "face": "Al₃Ti(110)", "about": "Part of a network of reactions for the thermal atomic layer deposition of Al3Ti on itself. The slab was cut from the crystal at rev-vdW-DF2's lattice (a = 3.833, c = 8.610 Å), and is 8.1 Å thick, with its lowest 57% of atoms held and Al outermost. In rev-vdW-DF2 it had the lowest surface energy of 23 endings of 9 low-index faces that aren't polar, each in its smallest cell, at chemical potentials midway between those of the film's equilibria with its two neighbouring solids. In rev-vdW-DF2's tests of this slab with Cl, CO and an adatom, a finer k-mesh than the energies' moved an energy of adsorption by up to 0.03 eV (1.9%), a wider cell (where the site was the same) by 0.007 eV (0.5%), and more held layers by 0.07 eV (4.5%), where the percentages are of those energies' mean size.", "method": "Plane-wave PAW DFT in our DFT code. rev-vdW-DF2 made the structures and vibrations, from starts that learned potentials proposed, and r²SCAN+rVV10, optB88-vdW and RPBE are single points on those structures. optB88-vdW is close kin to rev-vdW-DF2, so their agreement shows little, and RPBE has no dispersion, so it binds large fragments too weakly. A star marks what is adsorbed. Each fragment is alone in its cell on a clean face, where a film that grows is crowded and rough. Energies are electronic, with no zero-point energy unless they say so. The slab is Al66Ti18, with its lowest 48 atoms held, in a cell of 1.40 nm² by 25 Å, with a dipole correction. Its k-mesh is 2×2 shifted for structures and 3×3 shifted for energies, which are extrapolated from a Gaussian smearing of 0.2 eV. Each energy had a search for lower electronic states. rev-vdW-DF2's also tested for a magnet, and the other methods have spin only where it found one. Wavenumbers are with the slab held still, so by the reduced mass the stretch of a bond to one of its atoms is too low, by up to about half where that atom is much the lighter. Reactants and products are each at their lowest found, and apart, from runs that aren't among those timed here. Atoms count as bonded within 1.22 times the sum of their covalent radii plus 0.1 Å, and hollows of different stacking aren't told apart.", "search": "The learned potential PET-MAD began 18 scans and 40 guesses with the bonds half made, and refined the lowest, which it also tried at 24 other places. Another learned potential climbed from 32 copies of the lowest tops. DFT tried 3 of the lowest paths, and a lower one may exist. Moves between sites and conformers are taken to be faster than the step. One calculator jumped between all these structures, which is the likely cause of any warning on its trajectory's energy.", "known_errors": ["Against 15 barriers of small molecules on Ru, Rh, Ir and NiAl, derived from measurements (three are those of functionals that match molecular beams, one of them RPBE), the mean absolute error was 0.41 eV (46% of the mean size) in rev-vdW-DF2, 0.50 (55%) in r²SCAN+rVV10, 0.35 (39%) in optB88-vdW and 0.16 (18%) in RPBE. On average rev-vdW-DF2 put the 7 from the gas 0.56 eV (77%) too low, the 5 splittings on the surface 0.29 eV (31%) too low and the 3 recombinations 0.28 eV (22%) too high. In rev-vdW-DF2, 29 differences between them of over 0.2 eV (0.87 on average) were 58% off, and 86% had the right sign. So rev-vdW-DF2 missed our pass mark (0.2 eV and 25%, with differences under 50% off and 85% right in sign). RPBE met it. Trends between faces are barely tested. No measured case had a halogen, a precursor or a large ligand, or was on Mo or a silicide.", "In all 26 whole reactions that were checked against tabulated enthalpies (of metal halides, carbonyls and RuO₄), all four methods put the way from the gaseous precursor to the film too far uphill, by a mean 1.6 to 1.9 eV a molecule (47% to 57% of the mean size). Their spread doesn't show this error, and how it's shared among the steps is unknown.", "A random 162 steps were searched again on PET-MAD alone, about three times as hard and from another seed. In rev-vdW-DF2 its top was over 0.1 eV lower (about 14% of a typical barrier) in 24, and that much higher in 11. Only 10 of the lower ones were converged saddles that lead to the products, and those were at most 0.5 eV lower.", "As a test of the program alone, VASP made r²SCAN+rVV10 single points on the same structures for 1099 steps of smaller fragments without spin. Its barriers differed from our DFT code's by a mean 0.004 eV (0.6% of their mean size), and by at most 0.03."], "outcome": "The top is a saddle that was converged on DFT's forces, with a negative curvature along its mode. DFT relaxations from its two sides gave the structures before and after it. Those could stop at 0.05 eV/Å, so either may be a shelf and no true minimum.", "top_above_the_reactants_eV": {"rev-vdW-DF2": 0.55, "r²SCAN+rVV10": 0.45, "optB88-vdW": 0.55, "RPBE": 0.44, "range": "0.11 eV, 22% of their mean size (0.10 eV without RPBE)"}, "reaction_energy_eV": {"rev-vdW-DF2": 0.24, "r²SCAN+rVV10": 0.18, "optB88-vdW": 0.2, "RPBE": -0.09, "range": "0.33 eV, 186% of their mean size (0.06 eV without RPBE)", "signs": "differ, but only by RPBE's"}, "rates": {"about": "By transition-state theory, at kT/h over the highest in free energy of the top and the two sides, with no tunnelling, diffusion or count of equivalent paths. Where two fragments meet, a constant is per site, and is to be multiplied by both coverages. The adsorbate's atoms vibrate harmonically on a rigid slab, with imaginary modes and those under 50 cm⁻¹ raised to that, which understates the entropy of what is loosely bound.", "°C": [200, 300, 400], "forward": {"rev-vdW-DF2_zero_point_change_to_the_top_eV": -0.05, "rev-vdW-DF2_prefactor_over_the_top_at_300_°C_per_s": "3.3e+13", "log10_rate_constant_per_s": {"rev-vdW-DF2": [8.1, 9.1, 9.8], "r²SCAN+rVV10": [9.2, 10.0, 10.6], "optB88-vdW": [8.1, 9.1, 9.8], "RPBE": [9.3, 10.1, 10.6], "range": [1.2, 1.0, 0.8], "range_without_RPBE": [1.1, 0.9, 0.8]}}, "backward": {"rev-vdW-DF2_zero_point_change_to_the_top_eV": -0.03, "rev-vdW-DF2_prefactor_over_the_top_at_300_°C_per_s": "1.3e+12", "log10_rate_constant_per_s": {"rev-vdW-DF2": [9.1, 9.6, 10.0], "r²SCAN+rVV10": [9.5, 10.0, 10.3], "optB88-vdW": [8.7, 9.3, 9.7], "RPBE": [6.7, 7.7, 8.3], "range": [2.8, 2.3, 2.0], "range_without_RPBE": [0.8, 0.7, 0.6]}}}, "in_rev-vdW-DF2": {"apart": {"Ti(C2H5)Br3*": "Ti to 4 Al and 1 Ti; Br to 1 Al (×3); C to 1 Al", "TiBr3*": "Ti to 4 Al and 1 Ti; Br to 1 Al (×3)", "C2H5*": "C to 1 Al"}, "along_the_path": {"before": {"eV_against_the_top_on_the_structures_mesh": -0.56, "parting_Ti1–C5_Å": 2.41, "bonded": "Ti to 4 Al and 1 Ti; Br to 1 Al (×3); C to 1 Al"}, "top": {"eV_against_the_top_on_the_structures_mesh": 0.0, "parting_Ti1–C5_Å": 3.78, "bonded": "Ti to 4 Al and 1 Ti; Br to 1 Al (×3); C to 2 Al"}, "after": {"eV_against_the_top_on_the_structures_mesh": -0.35, "parting_Ti1–C5_Å": 4.82, "bonded": "Ti to 4 Al and 1 Ti; Br to 1 Al (×3); C to 1 Al"}}, "at_the_top": {"bonds_to_the_slab_Å": {"Ti1–Ti(s)": [2.67], "Ti1–Al(s)": [2.83, 2.94, 2.95, 3.12], "Br2–Al(s)": [2.62], "Br3–Al(s)": [2.61], "Br4–Al(s)": [2.7], "C5–Al(s)": [2.22, 2.27]}, "own_bonds_Å": {"Ti1–Br2": 2.53, "Ti1–Br3": 2.56, "Ti1–Br4": 2.49, "C5–C8": 1.53}, "bader_charge_e": -1.74, "bader_charges_e": {"Ti1": 1.1, "Br2": -0.68, "Br3": -0.7, "Br4": -0.66, "C5": -0.84, "C8": 0.03}, "work_function_eV": {"clean": 4.3, "with_it": 4.35}, "d_band_centre_of_the_bonded_atoms_when_clean_eV": 1.23, "moment_of_the_cell_μB": 0.37, "largest_move_of_a_slab_atom_Å": 0.11, "wavenumbers_cm-1": "61i 31 42 50 62 75 87 97 106 108 123 146 161 200 220 234 265 316 352 850 930 981 1149 1183 1338 1361 1427 1434 2801 2912 2923 2986 2992", "structure_Å": "Ti1 0.00 0.00 1.46; Br2 1.77 1.48 2.51; Br3 0.79 -2.12 2.65; Br4 -1.92 1.15 2.56; C5 -2.92 -2.36 1.83; H6 -3.86 -1.80 2.08; H7 -2.19 -1.67 2.29; C8 -2.91 -3.70 2.57; H9 -3.04 -3.56 3.65; H10 -1.96 -4.23 2.42; H11 -3.71 -4.37 2.21; Ti(s) -0.18 -0.12 -1.21; Al(s) 1.22 2.12 0.03; Al(s) -1.62 -2.26 0.04; Al(s) -1.56 2.05 0.04; Al(s) 1.19 -2.33 0.08; Al(s) -4.26 -2.25 0.00"}}, "doubts": ["Some of these results are doubtful; see the notes after them."], "notes_on_the_results": {"doubts": ["TiBr3* has a moment in r²SCAN+rVV10 that differs from rev-vdW-DF2's by over 2 μB, so that energy may include the slab's own magnetism.", "TiBr3* had the program's warning on its electronic state: unconfirmed state."]}, "run_times": ["a search for a fragment's poses with the learned potential PET-MAD (95 atoms): 562 s on 16 vCPUs (AMD EPYC).", "a search for a step's saddles with the learned potential PET-MAD (95 atoms): 1,544 s on 16 vCPUs (Intel Xeon).", "rev-vdW-DF2 search for a saddle and its ends in our DFT code, with the learned potential PET-MAD choosing the steps, 2 runs (95 atoms): 674 to 676 s each on 16 vCPUs (AMD EPYC).", "rev-vdW-DF2 relaxation of a slab in our DFT code (84 atoms): 22 s on 16 vCPUs (AMD EPYC).", "rev-vdW-DF2 single point on a slab in our DFT code, with a search for lower electronic states, 3 runs (84 to 95 atoms): 16 to 695 s each on 16 vCPUs (AMD EPYC, Intel Xeon).", "r²SCAN+rVV10 single point on a slab in our DFT code, with a search for lower electronic states, 2 runs (84 to 95 atoms): 87 to 1,157 s each on 16 vCPUs (AMD EPYC).", "optB88-vdW single point on a slab in our DFT code, with a search for lower electronic states, 2 runs (84 to 95 atoms): 23 to 364 s each on 16 vCPUs (AMD EPYC, Intel Xeon).", "RPBE single point on a slab in our DFT code, with a search for lower electronic states, 2 runs (84 to 95 atoms): 21 to 145 s each on 16 vCPUs (AMD EPYC, Intel Xeon).", "searches for saddles and their ends with a learned potential, and not DFT (95 atoms): 36 s on one shared H100.", "rev-vdW-DF2 force constants of an adsorbate by finite differences in our DFT code, 2 runs (95 atoms): 433 to 587 s each on 16 vCPUs (AMD EPYC, Intel Xeon)."]}